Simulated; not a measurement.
{"formula": "La4Ni3O10", "space_group": "Cmce", "property": "relaxed structure and ground state", "method": {"name": "revPBE+D3", "program": "dft", "in_general": "The crystal is relaxed with density functional theory in a plane-wave PAW code, using revPBE+D3, with spin. That is revPBE, a GGA functional, with the D3(BJ) correction for dispersion forces. DFT starts from a learned potential's guess (PET-MAD or PET-OMat) where that lies near the starting structure, and from the starting structure too where the guess goes far. A few collinear magnetic orders are tried wherever a moment survives, and the relaxation keeps the starting symmetry unless such an order lowers it. All this is at 0 K, for perfectly ordered crystals, without zero-point energy, spin–orbit coupling or a Hubbard U.", "caveats": ["The ground state's runs didn't search the filling of the open d or f shell, so a state of lower energy, perhaps with a gap, may have been missed."]}, "values": {"volume_Å3_per_atom": 12.12, "density_g_per_cm3": 7.19, "formation_energy_eV_per_atom": -2.34, "band_gap_eV": 0.0, "magnetic_order": "antiferromagnetic", "net_spin_moment_μB_per_formula_unit": 0.0, "largest_atomic_spin_moment_μB": 0.95}, "structure": {"cell": {"a": 5.378, "b": 27.865, "c": 5.498}, "sites": [["La", "8f", 0, 0.0676, 0.4976], ["La", "8f", 0, 0.1989, 0.4873], ["Ni", "4a", 0, 0, 0], ["Ni", "8f", 0, 0.1387, 0.9968], ["O", "8e", 0.25, 0.01, 0.25], ["O", "8e", 0.25, 0.132, 0.25], ["O", "8e", 0.25, 0.3525, 0.25], ["O", "8f", 0, 0.069, 0.9363], ["O", "8f", 0, 0.2168, 0.0436]], "relaxed_in": "revPBE+D3", "starting_structure": "a measured one from the Crystallography Open Database", "before_relaxation": {"space_group": "Cmce", "cell": {"a": 5.413, "b": 27.96, "c": 5.462}, "sites": [["La", "8f", 0, 0.0674, 0.4985], ["La", "8f", 0, 0.1997, 0.4908], ["Ni", "4a", 0, 0, 0], ["Ni", "8f", 0, 0.138, 0.9963], ["O", "8e", 0.25, 0.0057, 0.25], ["O", "8e", 0.25, 0.1338, 0.25], ["O", "8e", 0.25, 0.3549, 0.25], ["O", "8f", 0, 0.0689, 0.9553], ["O", "8f", 0, 0.2147, 0.0301]]}}, "measured": ["Measured at an unlisted temperature: a = 5.413 Å, b = 27.960 Å and c = 5.462 Å (Ling et al., Journal of Solid State Chemistry 152, 517, 2000; COD 1521522). The relaxed volume is 0.3% smaller. In the measured cell, the relaxed fractional coordinates put every atom within 0.12 Å of its measured place."], "notes_on_the_results": {"notes": ["Relaxed La₄Ni₃O₁₀: space group Cmce, 34 atoms in the primitive cell, 12.12 Å³ per atom, 7.19 g/cm³", "Neighbours: La1 has 11 O at 2.41 to 2.95 Å [1 more O at 3.09 Å]. La2 has 9 O (8 at 2.37 to 2.74 and 1 at 3.10 Å). Ni1 has 6 O (4 at 1.94 and 2 at 1.96 Å) [NiO₆ octahedron]. Ni2 has 6 O at 1.93 to 2.19 Å [NiO₆ octahedron, uneven bonds]. O1 and O3 have 2 Ni at 1.93 to 1.94 Å (164 to 165° apart) and 4 La (2 at 2.44 to 2.50 and 2 at 2.90 to 2.95 Å). O2 has 2 Ni at 1.94 Å (169° apart) and 4 La (2 at 2.62 and 2 at 2.64 Å). O4 has 2 Ni at 1.96 and 1.97 Å (160° apart) and 3 La (1 at 2.41 and 2 at 2.71 Å). O5 has 1 Ni at 2.19 Å and 5 La (4 at 2.37 to 2.74 and 1 at 3.10 Å). The shortest La–Ni distance is 3.17 Å, La–La 3.66 Å and Ni–Ni 3.82 Å.", "DFT ends in this structure both from the starting structure and from a learned potential's guess.", "Formation energy: −2.340 eV per atom, from double hcp La (space group P6_3/mmc), ferromagnetic fcc Ni (space group Fm-3m) and O₂ molecules.", "Magnetism: antiferromagnetic, with no net moment. Spins are parallel out to 3.82 Å, and opposed in all of the Ni1–Ni2 pairs at 3.86 Å and in all of the Ni2–Ni2 pairs at 3.87 Å. The pairs that O bridges at over 140° are Ni–O–Ni at 3.82 Å (165°), all parallel; and Ni–O–Ni at 3.87 Å (160 to 169°), all opposed. The moments within atomic spheres, whose radii are about 0.4 of each atom's shortest bond and so grow with it, are Ni1 ±0.88 and 0.00; Ni2 ±0.95 and ±0.68; O5 ±0.06 and ±0.04 μB.", "This is the lowest state found from 24 collinear starts. On the structure relaxed from parallel spins, rougher runs with fewer k-points give the states these energies in meV per magnetic atom, by the share of pairs that are opposed: this order (none of Ni2–Ni2 at 3.83 Å, all of Ni1–Ni2 at 3.85 Å, all of Ni2–Ni2 at 3.87 Å and half at 6.66 Å), −24; all of Ni2–Ni2 at 3.83 Å, all at 3.87 Å and all at 6.66 Å (0.6 μB on only 2/3 of the Ni), −17.9; all of Ni2–Ni2 at 3.83 Å, none of Ni1–Ni2 at 3.85 Å, none of Ni2–Ni2 at 3.87 Å and half at 6.66 Å, −15.2; parallel (0.3 μB on only 1/3 of the Ni), 0. With each relaxed and with the full k-points, this state lies 44 meV per magnetic atom below parallel spins. The list leaves out further states, from −1.3 up. The atoms that count as magnetic here are 5/6 of the Ni.", "This order shifts atoms by up to 0.02 Å, which is averaged out in the structure above. Before that averaging, half of Ni1 has 6 O at 1.96 Å and half has 6 O (4 at 1.92 and 2 at 1.95 Å); half of Ni2 has 6 O (2 at 1.94, 3 at 1.96 and 1 at 2.18 Å) and half has 6 O at 1.91 to 2.20 Å.", "Band gap (revPBE+D3): none, or under 0.05 eV, as the valence and conduction bands touch or nearly do. The density of states at the Fermi level, averaged over about 0.1 eV, is 0.08 per eV per atom."]}, "run_times": {"this_calculation": ["The learned potential PET-OMat, first guess at the structure, which DFT may not use (34 atoms): 14 s on 4 vCPUs (AMD EPYC).", "revPBE+D3 single point, 4 runs (34 atoms): from 22 s (60 k-points, light settings) to 56 s (36 k-points, spin-polarised) on 4 vCPUs (Intel Xeon), summing to 2.3 min.", "revPBE+D3 single point, 52 runs: from 10 s (34 atoms, 60 k-points, spin-polarised, light settings) to 3.2 min (68 atoms, 120 k-points, spin-polarised) on 16 vCPUs, summing to 45 min.", "revPBE+D3 relaxation, 15 runs: from 21 s (34 atoms, 40 k-points, spin-polarised, 5 steps) to 9.6 min (34 atoms, 243 k-points, spin-polarised, 17 steps) on 16 vCPUs, summing to 46 min.", "revPBE+D3 single point, 7 runs (34 atoms, 60 k-points, spin-polarised, light settings): 44 s to 7.8 min each on 16 vCPUs, summing to 20 min.", "revPBE+D3 single point (34 atoms, 243 k-points, spin-polarised): 18 min on 32 vCPUs (Intel Xeon).", "revPBE+D3 single point, with its SCF unconverged (34 atoms, 243 k-points, spin-polarised): 17 min on 16 vCPUs (Intel Xeon).", "revPBE+D3 single point with band energies, 3 runs (68 atoms, 120 k-points, spin-polarised): from 3.1 min (bands at 30 k-points) to 5.6 min (bands at 108 k-points) on 16 vCPUs, summing to 12 min.", "s-dftd3, D3 dispersion energies at several volumes (34 atoms): 1 s on 4 vCPUs (AMD EPYC).", "Together these used 47 vCPU-hours."]}}